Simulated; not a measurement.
{"formula": "FeZn3", "space_group": "P6_3/mmc", "property": "relaxed structure and formation energy", "method": {"name": "r²SCAN", "program": "dft", "known_error": "On magnetic metals in our tests, it missed measured formation enthalpies by 0.08 eV per atom and volumes by 2% on average. Its competing phases and elements may have used any of our builds. Put on one zero, their energies agreed within 0.13 meV per atom in nine of ten, but about one magnetic run in fifty ended in another state."}, "notes": ["A learned potential took the relaxation's first steps, and DFT finished it. No distortion of lower symmetry was looked for, except any that an order of spins or orbitals brings, so the crystal may be unstable against one.", "The hull is built from a list of measured and predicted phases of these elements, in the same method. Most of those were relaxed by a learned potential and then loosely by DFT, which in a few left the potential's cell as it was.", "In our tests the cohesive energies of 22 transition metals missed by 0.4 eV per atom on average, and a compound carries its elements' errors in proportion.", "The states at the Fermi level are averaged over about 0.1 eV.", "A label such as Fe1 counts that element's sites, in the structure's order.", "The formation energy is relative to ferromagnetic bcc Fe and hcp Zn.", "r²SCAN puts the magnetic metals Cr, Fe and Co too low in energy beside many of their compounds, so one that has been made can seem unstable, most of all where that element is among its competing phases. In our tests, the formation energies of CoSb, Co₂P, Zr₂Co, HfCo₂, FeGe, FeSi and Cr₃Si lay about 0.1 to 0.2 eV per atom above measured ones, but those of Pt's alloys with Cr or Fe (CrPt₃, FePt, FePt₃ and Fe₃Pt) lay about as far below.", "r²SCAN can give a metal moments that are too large, or that the real one lacks, and can choose the wrong order."], "caution": "Some of these results are doubtful; see the notes after them.", "structure": {"cell": {"a": 5.284, "c": 8.671}, "sites": [["Fe", "2a", 0, 0, 0], ["Fe", "2c", "1/3", "2/3", 0.25], ["Zn", "6g", 0.5, 0, 0], ["Zn", "6h", 0.8361, 0.6722, 0.25]], "relaxed_in": "r²SCAN", "before_relaxation": {"source": "a calculated one from the Alexandria database", "space_group": "P6_3/mmc", "cell": {"a": 5.316, "c": 8.739}, "sites": [["Fe", "2a", 0, 0, 0], ["Fe", "2c", "1/3", "2/3", 0.25], ["Zn", "6g", 0.5, 0, 0], ["Zn", "6h", 0.8367, 0.6734, 0.25]]}}, "values": {"formation_energy_eV_per_atom": -0.002, "energy_above_hull_meV_per_atom": 24, "cohesive_energy_eV_per_atom": 2.27, "band_gap_eV": 0.0, "states_at_fermi_level_per_eV_per_atom": 0.31, "unenhanced_sommerfeld_coefficient_mJ_per_K2_per_mol_of_atoms": 0.74, "density_g_per_cm3": 7.98, "volume_Å3_per_atom": 13.11, "magnetic_order": "ferrimagnetic", "kind_of_order_is_decided_in_this_method": false, "net_moment_μB_per_formula_unit": 1.07, "dimensions_of_bonding": 3, "is_polar": false, "nearest_neighbours_Å": {"Zn–Zn": 2.6, "Fe–Zn": 2.64}, "neighbours": {"Fe1": "12 Zn at 2.64 Å [cuboctahedron]", "Fe2": "12 Zn (6 at 2.64 and 6 at 2.65 Å) [anticuboctahedron]", "Zn1": "4 Fe (2 at 2.64 and 2 at 2.65 Å) and 8 Zn (4 at 2.64 and 4 at 2.66 Å) [cuboctahedron]", "Zn2": "8 Zn (2 at 2.60, 4 at 2.66 and 2 at 2.69 Å) and 4 Fe at 2.64 Å [anticuboctahedron]"}, "shortest_distances_of_other_pairs_Å": {"Fe–Fe": 3.74}, "lowest_mixture_of_other_formulas": [{"formula": "Fe4Zn9", "space_group": "I-43m", "share_of_atoms": 0.756, "formation_energy_eV_per_atom": -0.031, "structure_is_from": "the Materials Project"}, {"formula": "FeZn13", "space_group": "C2/m", "share_of_atoms": 0.244, "formation_energy_eV_per_atom": -0.009, "structure_is_from": "the Materials Project"}], "energy_above_that_mixture_meV_per_atom": 24}, "notes_on_the_results": {"notes": ["Another structure of this formula, one built by analogy in space group Pm-3m, lies 22 meV per atom below the crystal. That structure has a formation energy of −0.023 eV per atom and 12.9 Å³ per atom, and is listed with 4 atoms in its primitive cell. On its own mesh of k-points, that structure's gap is zero in r²SCAN.", "The magnetic order is undecided, since the lowest states are too close to rank with confidence.", "A non-collinear magnetic order, of which none was calculated, is likely to be lower."]}, "run_times": {"relaxation_and_ground_state": ["The learned potential PET-OMat, first guess at the structure, which DFT may not use (16 atoms): 14 s on 4 vCPUs (AMD EPYC).", "r²SCAN single point, 2 runs (16 atoms): 17 s (320 k-points, light settings) and 22 s (75 k-points, spin-polarised) on 4 vCPUs (Intel Xeon).", "r²SCAN single point, 12 runs (spin-polarised): from 5 s (16 atoms, 320 k-points, light settings) to 42 s (32 atoms, 160 k-points, light settings) on 16 vCPUs, summing to 4.4 min.", "r²SCAN relaxation, 5 runs (spin-polarised): from 18 s (16 atoms, 245 k-points, 5 steps) to 41 s (32 atoms, 90 k-points, 6 steps) on 16 vCPUs (Intel Xeon), summing to 2.5 min.", "r²SCAN single point with band energies (16 atoms, 450 k-points, bands at 141 k-points, spin-polarised): 36 s on 16 vCPUs (Intel Xeon).", "Together these used 2.0 vCPU-hours."]}}